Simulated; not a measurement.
{"formula": "Ru(CO)6(BF4)2", "space_group": "I4/m", "property": "orbital make-up of the electronic states", "method": {"name": "r²SCAN+rVV10, with Löwdin's projections of the states", "program": "our DFT code", "known_error": "In our tests on 61 crystals, our DFT code and VASP agreed within 0.05 eV on a centre and 1 point on a share nine times in ten, but another choice of orbitals often changes a share by 10 to 60% of itself, and typically moves a centre by 0.1 eV, or by 0.3 for an early metal's d and 0.7 for a metal's p."}, "notes": ["Our DFT code projects the states on free atoms' orbitals, made orthogonal by Löwdin's method, and our own script averages over energy, so counts and shares are approximate.", "A shell's centre is the mean energy of the middle 80% of its filled states, over all its element's atoms, and its marks are the means around their 10% and 90% points. Its count includes its share of the bonds, so a formally empty shell has one too.", "What a shell has below the lowest energy that is counted, as in the 2s bands of N, O and F, is left out, so its count can be short.", "Energies are from the valence-band top, and states are counted down to −12 eV. A shell may have gaps between its marks, so its centre is a mean and needn't be a level. Weight in a distant band can pull a mark far out, and the centre too.", "The shares of the highest filled and the lowest empty state are means over any states that are degenerate with them. Those within 0.3 eV can differ, since a flatter band nearby can outweigh that state.", "The rest of the states lies in shells that aren't named, such as most elements' outer s, or in no orbital, as between the atoms. Most metals' empty p shells aren't projected on, so their neighbours' counts and shares take in part of that weight.", "The remaining notes are on the crystal's structure and ground state.", "In a crystal of molecules, the gap in r²SCAN+rVV10 was typically 35 to 45% narrower than by G₀W₀ in our tests."], "values": {"filled_shells": {"Ru 4d": {"electrons_per_atom": 7.0, "centre_eV": -1.88, "lower_mark_eV": -6.5, "upper_mark_eV": -0.1}, "B 2p": {"electrons_per_atom": 0.8, "centre_eV": -3.98, "lower_mark_eV": -4.8, "upper_mark_eV": -3.0}, "C 2p": {"electrons_per_atom": 2.0, "centre_eV": -4.25, "lower_mark_eV": -6.2, "upper_mark_eV": -2.9}, "O 2p": {"electrons_per_atom": 4.2, "centre_eV": -4.41, "lower_mark_eV": -6.8, "upper_mark_eV": -2.4}, "F 2p": {"electrons_per_atom": 5.6, "centre_eV": -1.76, "lower_mark_eV": -4.8, "upper_mark_eV": -0.2}}, "shares_within_0.3_eV_of_the_valence_band_top_percent": {"F 2p": 85, "Ru 4d": 12, "O 2p": 3, "the rest": 1}, "shares_within_0.3_eV_of_the_conduction_band_bottom_percent": {"C 2p": 61, "O 2p": 29, "F 2p": 1, "the rest": 8}, "shares_of_the_highest_filled_state_percent": {"F 2p": 63, "Ru 4d": 31, "O 2p": 5}, "shares_of_the_lowest_empty_state_percent": {"C 2p": 61, "O 2p": 29, "F 2p": 1, "the rest": 8}}, "structure": {"cell": {"a": 7.291, "c": 10.818}, "sites": [["Ru", "2a", 0, 0, 0], ["B", "4d", 0, 0.5, 0.25], ["C", "4e", 0, 0, 0.1855], ["C", "8h", 0.1502, 0.2299, 0], ["O", "4e", 0, 0, 0.2892], ["O", "8h", 0.2354, 0.358, 0], ["F", "16i", 0.0851, 0.6322, 0.1755]], "relaxed_in": "r²SCAN+rVV10", "starting_structure": "a calculated one from the Materials Cloud three-dimensional crystals database, as copied in the data set Massive Atomic Diversity"}, "ground_state": {"method": "r²SCAN+rVV10", "program": "our DFT code", "energy_above_hull_meV_per_atom": 47, "magnetic_order": "none"}, "run_times": {"this_property": ["Our DFT code, r²SCAN+rVV10 single point with density of states (23 atoms, 5×5×5 k-mesh, 10×10×10 k-mesh for the density of states): 17 s on 16 vCPUs (AMD EPYC)."]}}